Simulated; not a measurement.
{"formula": "Cs2Nb4O11", "space_group": "Imma", "property": "Bader charges", "method": {"name": "r²SCAN, with Bader's analysis of the density", "program": "our DFT code", "known_error": "In our tests on over 100 crystals, our DFT code's and VASP's mean charges of an element differed by 0.01 e in the median, and by about 0.3 e at most, in perchlorates, where our DFT code's match a calculation with all the electrons."}, "notes": ["Sites are numbered by element in the order of the structure's list, and are given only where an element's atoms differ by 0.05 e or more.", "A Bader charge is not an oxidation state: in a salt it's usually smaller, and in an alloy it also counts how the atoms share the space.", "Our own script averages the atoms' charges, and gives any maximum of the density on a bond between two like atoms of a non-metal or metalloid to those atoms.", "The remaining notes are on the crystal's structure and ground state.", "In a wide-gap oxide of Ti, V, Nb, Ta, Mo or W, the gap in r²SCAN is typically 0 to 15% below the measured edge of absorption, by our tests."], "structure": {"cell": {"a": 7.456, "b": 29.029, "c": 10.566}, "sites": [["Cs", "8h", 0, 0.0576, 0.3756], ["Cs", "8h", 0, 0.1741, 0.6048], ["Nb", "4a", 0, 0, 0], ["Nb", "4e", 0, 0.25, 0.0199], ["Nb", "8g", 0.25, 0.1884, 0.25], ["Nb", "8g", 0.25, 0.5616, 0.25], ["Nb", "8h", 0, 0.1247, 0.9889], ["O", "8h", 0, 0.065, 0.6897], ["O", "8h", 0, 0.0655, 0.0623], ["O", "8h", 0, 0.197, 0.2999], ["O", "8h", 0, 0.198, 0.9221], ["O", "8i", 0.2024, 0.25, 0.126], ["O", "16j", 0.1861, 0.0163, 0.8762], ["O", "16j", 0.1858, 0.1131, 0.8738], ["O", "16j", 0.1889, 0.1497, 0.1174]], "relaxed_in": "r²SCAN", "starting_structure": "a calculated one from the Materials Cloud three-dimensional crystals database, as copied in the data set Massive Atomic Diversity"}, "values": {"mean_charges_e": {"Cs": 0.91, "Nb": 2.86, "O": -1.21}, "charges_of_unlike_sites_e": {"Nb1": 2.93, "Nb2": 2.69, "Nb3": 2.85, "Nb4": 2.91, "Nb5": 2.88, "O1": -1.22, "O2": -1.19, "O3": -1.21, "O4": -1.21, "O5": -1.25, "O6": -1.2, "O7": -1.19, "O8": -1.2}, "mean_basin_volumes_Å3": {"Cs": 37.5, "Nb": 9.4, "O": 15.3}}, "ground_state": {"method": "r²SCAN", "program": "our DFT code", "energy_above_hull_meV_per_atom": 0, "magnetic_order": "none"}, "run_times": {"this_property": ["Our DFT code, r²SCAN single point with Bader charges (68 atoms, 36 k-points): 58 s on 16 vCPUs (Intel Xeon)."]}}